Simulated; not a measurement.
{"formula": "Li6CoO4", "space_group": "P4_2/nmc", "property": "magnetic ground state among collinear orders", "method": {"name": "r²SCAN+U (U = 2.3 eV on Co)", "program": "dft", "known_error": "On oxides and halides with a U in our tests, it told rightly whether a magnet has a net moment or is an antiferromagnet in 158 of 184, missed measured ordered moments by 0.3 μB on average, and gave an order to 10 of 11 that really have none. Its competing phases and elements may have used one too. Put on one zero, their energies agreed within 0.13 meV per atom in nine of ten, but about one magnetic run in fifty ended in another state."}, "notes": ["The moments are spins alone, and a site's is that within a sphere whose radius is about 0.4 of its atom's shortest bond.", "In our tests on oxides, the gap in r²SCAN with a U missed measured ones by 0.5 eV on average, and was about as often too wide as too narrow."], "caution": "Some of these results are doubtful; see the notes after them.", "values": {"magnetic_order": "antiferromagnetic", "kind_of_order_is_decided_in_this_method": true, "net_moment_μB_per_formula_unit": 0.0, "site_moments_μB": {"Co": [2.47, -2.47], "O": [0.06, -0.06]}, "list_of_orders": [{"order": "the ground state's order (spins opposed in all of the Co–Co pairs at 4.62 Å, half at 5.15 Å and all at 6.50 Å)", "energy_meV_per_magnetic_atom": -1.0}, {"order": "spins opposed in all of the Co–Co pairs at 4.62 Å, half at 5.15 Å and half at 6.50 Å", "energy_meV_per_magnetic_atom": -0.7}, {"order": "spins opposed in all of the Co–Co pairs at 4.62 Å, half at 5.15 Å and none at 6.50 Å", "energy_meV_per_magnetic_atom": -0.5}, {"order": "spins opposed in none of the Co–Co pairs at 4.62 Å, half at 5.15 Å and all at 6.50 Å", "energy_meV_per_magnetic_atom": -0.4}, {"order": "parallel spins", "energy_meV_per_magnetic_atom": 0}]}, "structure": {"origin_choice": 2, "cell": {"a": 6.503, "c": 4.622}, "sites": [["Li", "4d", 0.25, 0.25, 0.2055], ["Li", "8f", 0.5318, 0.4682, 0.25], ["Co", "2a", 0.75, 0.25, 0.75], ["O", "8g", 0.25, 0.0142, 0.4666]], "relaxed_in": "r²SCAN+U (U = 2.3 eV on Co)", "starting_structure": "a calculated one from the Materials Project"}, "ground_state": {"method": "r²SCAN+U", "program": "dft", "energy_above_hull_meV_per_atom": 0}, "notes_on_the_results": {"notes": ["By their coarse meshes of k-points, the list's energies can be several meV off.", "The lowest calculated mixture of competing phases rests on the fitted energy of Co, with which that metal's compounds are usually off by 0.1 eV for each of its atoms, and seldom by over 0.3. Alloys and other metal-rich compounds of Co are left out in r²SCAN+U, and one of them might lower the mixture.", "Spins are opposed in all of the Co–Co pairs at 4.62 Å and in half at 5.15 Å. The spins form (111) layers 1.6 Å apart, two up and two down.", "This is the lowest state found from eight collinear starts. The list's distances and energies, per Co, are from rougher runs with fewer k-points, on the structure relaxed from parallel spins. With the full k-points, and relaxed only where that promised a gain, this state lies 1.0 meV per Co below parallel spins. Relaxing this order promised next to no gain, so its structure is the one to which the parallel start relaxed. The list leaves out further states, from −0.2 up.", "The electrons with a U may settle in several states, and this is the lowest that a search found in this cell."]}}